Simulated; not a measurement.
{"formula": "SbSI", "space_group": "Pnma", "property": "the gap in a hybrid made for molecules, with unscreened exchange at long range", "method": {"name": "a long-range corrected hybrid, starting from the crystal as relaxed in r²SCAN+rVV10", "program": "dft", "settings": {"hybrid": "LC-wPBE"}, "run_in": "LC-ωPBE", "as_run": ["The DFT code calculated the crystal as relaxed in r²SCAN+rVV10, with no atom moved, in LC-ωPBE, which has no exact exchange at short range and 100% at long range, on PBE."], "in_general": "CAM-B3LYP (Yanai et al., 2004) and LC-ωPBE (Vydrov and Scuseria, 2006) lack a crystal's screening. Spin–orbit coupling and zero-point motion are left out. Allowing for those, in our tests CAM-B3LYP's gaps were 1 to 3 eV too wide in semiconductors and main-group oxides, and LC-ωPBE's 4 to 5, reaching 5 and 7 with partly filled d shells. CAM-B3LYP was within about 1 eV in alkali halides and alkaline-earth fluorides. The DFT code gives the levels and the moments. Our own scripts find the band edges, taking levels between the k-mesh's points from a like hybrid of shorter range.", "caveats": ["Spin–orbit coupling, which is left out, may narrow this gap. In our tests on 207 iodides, pooled over methods from PBE and r²SCAN to hybrids and G₀W₀, it took 0.2 eV off the gap in the median, and up to 0.5."]}, "notes": ["The DFT code calculated the crystal as relaxed in r²SCAN+rVV10, with no atom moved, in LC-ωPBE, which has no exact exchange at short range and 100% at long range, on PBE."], "values": {"band_gap_by_LC-ωPBE_in_eV": 6.48}, "structure": {"cell": {"a": 8.633, "b": 4.087, "c": 10.227}, "sites": [["Sb", "4c", 0.1176, 0.25, 0.1238], ["S", "4c", 0.346, 0.25, 0.4548], ["I", "4c", 0.0088, 0.25, 0.6731]], "relaxed_in": "r²SCAN+rVV10", "starting_structure": "a measured one from the Crystallography Open Database"}, "notes_on_the_results": {"notes": ["Band gap (LC-ωPBE): 6.48 eV, indirect, from a point near k = (0, 0.2, 0) to a point near k = (0.33, 0, 0.44). The least direct gap is 6.65 eV, at the zone-boundary point k = (0.5, 0, 0.5). Spin–orbit coupling, which is left out, may narrow this gap. In our tests on 207 iodides, pooled over methods from PBE and r²SCAN to hybrids and G₀W₀, it took 0.2 eV off the gap in the median, and up to 0.5. r²SCAN+rVV10's own gap is 1.88 eV, and its least direct gap is 1.96 eV. Here k is in the reciprocal axes of the conventional cell."]}, "run_times": {"this_calculation": ["LC-ωPBE single point (12 atoms, 32 k-points): 2.2 min on 16 vCPUs (AMD EPYC).", "The DFT code, double-range-separated hybrid single point with band energies (12 atoms, 32 k-points, bands at 7 k-points): 3.2 min on 16 vCPUs (AMD EPYC).", "Together these used 86 vCPU-minutes."]}}